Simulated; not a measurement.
{"formula": "Y6Pd5Sn", "space_group": "Cmmm", "property": "electric field gradients and quadrupole couplings", "method": {"name": "r²SCAN", "program": "our DFT code", "known_error": "In our tests on 74 crystals, 83 quadrupole couplings of various elements lay typically 10% from the measured ones, and within 25% four times in five, though small ones can be far off."}, "notes": ["The gradients are for atoms at rest. Vzz is the tensor's principal value of largest size. A coupling is the size of eQVzz/h, for the isotope's tabulated quadrupole moment Q (Stone, IAEA, INDC(NDS)-0833, 2021). A site's number counts its element's sites in the structure's order.", "Spin–orbit coupling is left out, which can move the gradients at and beside Sn. In our tests it moved some heavy elements' by next to nothing, and Bi's in Bi₂Se₃ by over half."], "caution": "Some of these results are doubtful; see the notes after them.", "structure": {"cell": {"a": 5.01, "b": 15.046, "c": 7.11}, "sites": [["Y", "4k", 0, 0, 0.2358], ["Y", "8n", 0, 0.3282, 0.2459], ["Pd", "2b", 0.5, 0, 0], ["Pd", "4i", 0, 0.1659, 0], ["Pd", "4j", 0, 0.1574, 0.5], ["Sn", "2c", 0.5, 0, 0.5]], "relaxed_in": "r²SCAN", "starting_structure": "a calculated one from the Alexandria database"}, "values": {"sites": {"Y1": {"Vzz_1e21_V_per_m2": null}, "Y2": {"Vzz_1e21_V_per_m2": -0.82, "asymmetry": 0.65}, "Pd1": {"Vzz_1e21_V_per_m2": 3.16, "asymmetry": 0.46, "Vzz_axis": "along a", "isotope": "105Pd", "quadrupole_coupling_size_MHz": 50.4, "highest_NQR_line_MHz": 14.5}, "Pd2": {"Vzz_1e21_V_per_m2": -2.64, "asymmetry": 0.18, "Vzz_axis": "along a", "isotope": "105Pd", "quadrupole_coupling_size_MHz": 42.2, "highest_NQR_line_MHz": 12.6}, "Pd3": {"Vzz_1e21_V_per_m2": -0.66, "asymmetry": 0.88, "Vzz_axis": "along a", "isotope": "105Pd", "quadrupole_coupling_size_MHz": 10.5, "highest_NQR_line_MHz": 2.83}, "Sn": {"Vzz_1e21_V_per_m2": 3.75, "asymmetry": 0.99}}}, "ground_state": {"method": "r²SCAN", "program": "our DFT code", "energy_above_hull_meV_per_atom": 73, "magnetic_order": "none"}, "notes_on_the_results": {"notes": ["In 10²¹ V/m², Vzz comes out as −0.53 (asymmetry 0.18) at Y1. That isn't given as a value, since it changes much with the k-points.", "At Pd1, a coarser mesh of k-points changes the gradient by 6%.", "At Pd2, a coarser mesh of k-points changes the gradient by 5%.", "At Pd3, a coarser mesh of k-points changes the gradient by 8%.", "By Löwdin's projections, Pd1's d orbitals hold 9.33 electrons, and dxy + dx²−y² − (dxz + dyz)/2 − dz² is +0.04, with z along the axis of Vzz; Pd2's d orbitals hold 9.31 electrons, and dxy + dx²−y² − (dxz + dyz)/2 − dz² is −0.01, with z along the axis of Vzz; Pd3's d orbitals hold 9.35 electrons, and dxy + dx²−y² − (dxz + dyz)/2 − dz² is −0.01, with z along the axis of Vzz. These counts move charge from anions to cations, so they compare only between sites with like neighbours, and to about 0.03 electron. A positive imbalance makes Vzz more positive, but uneven p orbitals, which aren't counted, often outweigh it.", "The gradient at Pd1, Pd2 and Pd3 is what is left of large parts that cancel. In our repeats of gradients over 0.3 × 10²¹ V/m² that passed our other checks, our DFT code's and VASP's sizes differed by over a quarter at 3 of 36 sites of Pd and 12 of 55 of Pt.", "At Y2 and Sn, a coarser mesh of k-points may change the gradient by up to a quarter, or by 0.04 × 10²¹ V/m² where it is small.", "Where the asymmetry is near 1, Vzz's sign and axis say little."]}, "run_times": {"this_property": ["Our DFT code, r²SCAN single point with electric field gradients (12 atoms, 648 k-points): 23 s on 16 vCPUs (Intel Xeon).", "Our DFT code, r²SCAN single point with electric field gradients (12 atoms, 320 k-points): 60 s on 4 vCPUs (Intel Xeon).", "Our DFT code, r²SCAN single point (12 atoms, 320 k-points): 92 s on 4 vCPUs (Intel Xeon).", "Together these used 16 vCPU-minutes."]}}